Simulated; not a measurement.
{"formula": "Ca3Fe2Si4O14", "space_group": "C2/c", "property": "magnetic ground state among collinear orders", "method": {"name": "r²SCAN+U (U = 2.5 eV on Fe)", "program": "dft", "known_error": "On oxides and halides with a U in our tests, it told rightly whether a magnet has a net moment or is an antiferromagnet in 158 of 184, missed measured ordered moments by 0.3 μB on average, and gave an order to 10 of 11 that really have none. Its competing phases and elements may have used any of our builds. Put on one zero, their energies agreed within 0.13 meV per atom in nine of ten, but about one magnetic run in fifty ended in another state."}, "notes": ["The moments are spins alone, and a site's is that within a sphere whose radius is about 0.4 of its atom's shortest bond.", "A label such as Fe1 counts that element's sites, in the structure's order.", "In our tests on oxides, the gap in r²SCAN with a U missed measured ones by 0.5 eV on average, and was about as often too wide as too narrow."], "caution": "Some of these results are doubtful; see the notes after them.", "values": {"magnetic_order": "ferrimagnetic", "kind_of_order_is_decided_in_this_method": true, "net_moment_μB_per_formula_unit": 0.0, "site_moments_μB": {"Fe1": 3.88, "Fe2": -3.89, "O1": -0.06, "O3": 0.05}, "list_of_orders": [{"order": "spins opposed in all of the Fe1–Fe2 pairs at 2.97 Å, none at 6.57 Å and half of the Fe2–Fe2 pairs at 7.08 Å", "energy_meV_per_magnetic_atom": -49}, {"order": "the ground state's order (spins opposed in all of the Fe1–Fe2 pairs at 2.97 Å, all at 6.57 Å and none of the Fe2–Fe2 pairs at 7.08 Å)", "energy_meV_per_magnetic_atom": -49}, {"order": "spins opposed in all of the Fe1–Fe2 pairs at 2.97 Å, all at 6.57 Å and all of the Fe2–Fe2 pairs at 7.08 Å", "energy_meV_per_magnetic_atom": -49}, {"order": "parallel spins", "energy_meV_per_magnetic_atom": 0}]}, "structure": {"cell": {"a": 16.957, "b": 7.666, "c": 10.036, "beta": 123.7}, "sites": [["Ca", "4e", 0, 0.3437, 0.25], ["Ca", "8f", 0.1995, 0.0337, 0.4615], ["Fe", "4a", 0, 0, 0], ["Fe", "4e", 0, 0.7933, 0.25], ["Si", "8f", 0.1266, 0.3414, 0.6466], ["Si", "8f", 0.1758, 0.2906, 0.153], ["O", "8f", 0.0528, 0.4071, 0.6876], ["O", "8f", 0.0705, 0.0337, 0.723], ["O", "8f", 0.0862, 0.2051, 0.4993], ["O", "8f", 0.0989, 0.1693, 0.0062], ["O", "8f", 0.1667, 0.4938, 0.0905], ["O", "8f", 0.1814, 0.2885, 0.317], ["O", "8f", 0.2228, 0.2763, 0.819]], "relaxed_in": "r²SCAN+U (U = 2.5 eV on Fe)", "starting_structure": "a calculated one from the Materials Project"}, "ground_state": {"method": "r²SCAN+U", "program": "dft", "energy_above_hull_meV_per_atom": 46}, "notes_on_the_results": {"notes": ["By their coarse meshes of k-points, the list's energies can be several meV off.", "Its opposed Fe moments are equal, as in an antiferromagnet, and it counts as ferrimagnetic only because no symmetry relates their sites. Spins are opposed in all of the Fe1–Fe2 pairs at 2.97 Å.", "This is the lowest state found from 12 collinear starts. The list's distances and energies, per Fe, are from rougher runs with fewer k-points, on the structure relaxed from parallel spins. With the two compared states relaxed and with the full k-points, this state lies 55 meV per Fe below parallel spins. The list leaves out further states, from −26 up."]}}